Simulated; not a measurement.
{"material": "A free film of polar orthorhombic (Pca2₁) ZrO2 with (011) faces, 8 layers of cations thick, at its crystal's own lattice, bare", "series": ["A free film of ZrO2, about 1.5 nm thick, at its crystal's own lattice, bare. What changes is the phase and its face.", "A free film of a compound in the phase polar orthorhombic (Pca2₁) with (011) faces, 8 layers of cations thick, at its crystal's own lattice, bare. What changes is the compound.", "A free film of ZrO2 with faces that come from the fluorite cube's {110}, 8 layers of cations thick, at its crystal's own lattice, bare. What changes is the phase and its face.", "A free film of polar orthorhombic (Pca2₁) ZrO2 with (011) faces, at its crystal's own lattice, bare. What changes is the thickness.", "A free film of polar orthorhombic (Pca2₁) ZrO2 with (011) faces, 8 layers of cations thick, bare. What changes is the strain.", "A free film of polar orthorhombic (Pca2₁) ZrO2 with (011) faces, 8 layers of cations thick, at its crystal's own lattice. What changes is what cancels the polarisation's bound charge.", "A free film of polar orthorhombic (Pca2₁) ZrO2 with (011) faces, 8 layers of cations thick, at its crystal's own lattice, with both faces ended alike. What changes is the ending."], "method": "Plane-wave PAW DFT in VASP 6.6.1, with static nuclei and a 600 eV cutoff, on a neutral periodic film of Zr16O32 with 14 Å of vacuum and a dipole correction. It was cut from the crystal's r²SCAN+rVV10 structure (indexed on a cell of 5.273, 5.062 and 5.085 Å at 90.0°, 90.0° and 90.0°), with a face of 5.273 × 7.175 Å at 90.0°. Energies are on a 2×1 k-mesh that is shifted off Γ. Levels are on a 2×2 one with Γ, which can miss a band's edge, and so are HSE06's energies, as differences from r²SCAN+rVV10's. One-shot HSE06 is HSE06's energy and levels on r²SCAN+rVV10's orbitals, without self-consistency. There is no vibrational energy, substrate or electrode. The learned potential PET-MAD, with an electrostatic term of ours, relaxed 474 arrangements of a face on 1 cut between the layers of cations, with the inside held, and then 46 whole films. It also relaxed 6 starts made from the forms that like films take at another thickness or strain, in a smaller cell or in a like compound. This film comes from such a start. With steps from PET-MAD, r²SCAN+rVV10 relaxed 4 structures, and this is the lowest that keeps the phase. The others ended +0.58, -1.75 and -1.75 eV from it. One that only DFT keeps may have little or no barrier against leaving its phase. No larger cell was searched, and no other phase unless this film or a like one fell into it. Every atom was free, with no symmetry. The other functionals' values are single points on that structure and on its crystal's. By our own marks, a film keeps its phase if at most a twentieth of its middle layers' bonds break, as few are new, and as vectors they lie within 0.35 Å of the crystal's on average. A bond that moves by over 1.2 Å counts as broken.", "known_errors": ["r²SCAN+rVV10's bare surface energies, as means over Wulff shapes, against 17 measured on oxides, nearly all by calorimetry on powders: 28% off on average (our mark is 25%), and 7 are too large in size; the changes between them are 79% off (mark 50%), and 37 of 49 go the right way. This missed our marks. The measurements disagree too: monoclinic ZrO2 has 3.45 J/m² by its heat of solution (Radha et al., 2009), and 1.93 by that of adsorbing water (Drazin and Castro, 2015).", "r²SCAN+rVV10's shifts of the outer atoms, against 18 from diffraction on TiO2, Al2O3, MgO and ZnO: 64% off on average (our mark is 40%), and 12 are too large in size; 16 of 18 have the right sign. This missed our marks.", "The crystals' ionisation energies in HSE06, one-shot or self-consistent, against 9 from photoemission on oxides and GaN: 7% off on average (our mark is 10%), and 3 are too large in size; the changes between them are 71% off (mark 50%), and 24 of 27 go the right way. This missed our marks.", "A search with twice the effort, from another seed, found a lower form, by over 0.02 J/m², in 0 of 40 bare films that keep their phase. The largest gain was 0.00 J/m², or 0% of their mean surface energy.", "The records give the forms so found, but a film with no such start may have missed as much.", "In PBEsol, Quantum ESPRESSO's energies for each area differ from VASP's by 1.1% on average, in 82 of our bare films.", "On average over the 319 of our bare ZrO2 films that had both, one-shot HSE06 differs from self-consistent HSE06 by 0.2% in the energy for each area, +0.05 eV (+0.6%) in the ionisation energy and +0.12 eV (+2.4%) in the gap."], "doubts": ["Some of these results are doubtful; see the notes after them."], "thickness_at_the_crystal's_density_nm": 1.43, "r²SCAN+rVV10_phase": "Of the 81 bonds that its middle has as cut, it has broken 2, and it has made 3 new. As vectors they lie 0.34 Å from the crystal's. The coordination there is 6.4. So it keeps its phase. It is only metastable, as another film that was found lies 1.75 eV a cell (109 meV per cation) lower in r²SCAN+rVV10, at the same lattice. Of the 81 bonds that that one's middle has as cut, it has broken 10, and it has made 9 new. As vectors they lie 0.65 Å from the crystal's. The coordination there is 6.3. So it has left its phase, as it was cut. Of the compound's crystals that we calculated, each turned and strained to fit, the nearest to its middle is tetragonal (P4₂/nmc), with the atoms a root-mean-square 0.24 Å off, and the next is cubic P-43m (the rhombohedral R3m phase before any strain), at 0.31 Å. That is no close fit.", "energies": {"about": "The film's energy over that of its crystal, for the area of its two faces, so it's their mean.", "excess_energy_J_per_m2": {"r²SCAN+rVV10": 1.937, "r²SCAN": 1.69, "PBEsol": 1.573, "LDA": 1.802, "one-shot HSE06": 1.567, "HSE06": 1.565, "spread_as_percent_of_the_main_value": 19}, "the_compound's_usual_phase": "monoclinic (P2₁/c)", "the_film's_energy_over_that_phase's_crystal_meV_per_cation": {"r²SCAN+rVV10": 606.6, "r²SCAN": 548.9, "PBEsol": 516.7, "LDA": 572.0, "one-shot HSE06": 525.0, "HSE06": 524.7}, "its_own_crystal's_part_of_that_meV_per_cation": {"r²SCAN+rVV10": 34.8, "r²SCAN": 50.0, "PBEsol": 52.3, "LDA": 40.1, "one-shot HSE06": 62.4, "HSE06": 62.7}}, "r²SCAN+rVV10_stress": {"about": "The film's stress beyond its crystal's, as the mean of its two faces. It's positive where a face would shrink, and x is along the cell's first axis.", "excess_stress_N_per_m": {"xx": -2.11, "yy": 1.98, "xy": -2.08}}, "r²SCAN+rVV10_polarisation": {"the_crystal's_bound_charge_by_formal_charges": "0.91 e on each face of the cell (39 μC/cm²), positive on the bottom", "cations'_mean_shift_against_the_anions_along_x_y_and_the_normal_A": {"in_the_crystal": [0.0, 0.205, -0.204], "in_the_film's_middle": [0.017, 0.11, -0.042]}, "about_that_shift": "The film's is the crystal's, plus the mean change in each middle cation's offset from the centre of the 8 anions that are its nearest in the unstrained crystal.", "that_shift_in_the_middle_along_the_crystal's_as_percent_of_it": 37}, "levels_eV": {"the_top's_vacuum_over_the_bottom's": {"r²SCAN+rVV10": 1.7, "r²SCAN": 1.73, "PBEsol": 1.56, "LDA": 1.57, "HSE06": 1.86}, "about_the_edges": "Against the vacuum beside each face. The film's own edges are its last filled and first empty levels, wherever in the film they lie. The crystal's edges are those of the bulk, placed by the mean potential at the middle layers' cations, so they leave out surface states and confinement.", "the_film's_own_edges": {"r²SCAN+rVV10": {"top": {"ionisation_energy": 6.45, "electron_affinity": 3.58}, "bottom": {"ionisation_energy": 4.74, "electron_affinity": 1.87}, "gap": 2.87}, "one-shot HSE06": {"top": {"ionisation_energy": 7.2, "electron_affinity": 3.2}, "bottom": {"ionisation_energy": 5.49, "electron_affinity": 1.5}, "gap": 3.99}, "HSE06": {"top": {"ionisation_energy": 7.14, "electron_affinity": 3.41}, "bottom": {"ionisation_energy": 5.29, "electron_affinity": 1.56}, "gap": 3.73}}, "the_crystal's_edges": {"r²SCAN+rVV10": {"top": {"ionisation_energy": 7.05, "electron_affinity": 2.66}, "bottom": {"ionisation_energy": 5.34, "electron_affinity": 0.96}, "gap": 4.38}, "one-shot HSE06": {"top": {"ionisation_energy": 7.79, "electron_affinity": 2.19}, "bottom": {"ionisation_energy": 6.09, "electron_affinity": 0.48}, "gap": 5.61}, "HSE06": {"top": {"ionisation_energy": 7.81, "electron_affinity": 2.31}, "bottom": {"ionisation_energy": 5.96, "electron_affinity": 0.45}, "gap": 5.5}}}, "r²SCAN+rVV10_structure": {"about": "Coordinations are Hoppe's effective ones, with their weighted bond lengths. An anion's charge is Bader's, with its hydrogens'. A face's anions are those down to 1.2 Å under its outer layer of cations.", "space_group_within_0.05_A": "P1", "its_cut_leaves_two_like_faces": false, "the_crystal": {"coordination": 6.8, "bond_A": 2.148, "bader_charge_e": 2.68, "anions": ["4 O on 3 cations at 2.12 Å, -1.33 e", "4 O on 4 cations at 2.19 Å, -1.35 e"]}, "layers_of_cations_from_the_top": {"coordination": [5.2, 6.1, 6.7, 6.6, 6.2, 6.2, 6.6, 5.3], "bond_A": [2.09, 2.13, 2.14, 2.129, 2.121, 2.123, 2.15, 2.083], "bader_charge_e": [2.61, 2.65, 2.68, 2.67, 2.67, 2.67, 2.67, 2.59]}, "spacings_between_them_A": [1.467, 2.072, 1.494, 2.069, 1.692, 2.065, 1.342], "their_changes_from_the_crystal's_percent": [-18.2, 15.5, -16.7, 15.3, -5.7, 15.1, -25.2], "each_face's_anions_and_any_foreign_ones_inside": {"top": ["2 O on 2 cations at 2.01 Å, -1.25 e", "3 O on 3 cations at 2.12 Å, -1.31 e"], "bottom": ["1 O on 2 cations at 2.01 Å, -1.28 e", "3 O on 3 cations at 2.15 Å, -1.33 e"]}, "cell_A": [[5.273, 0.0, 0.0], [0.0, 7.175, 0.0], [0.0, 0.0, 27.4]], "fractional_positions": {"O": "0.3619 0.9946 0.7451; 0.2271 0.5151 0.7269; 0.6895 0.4698 0.7197; 0.8219 0.8770 0.7189; 0.0850 0.2305 0.6768; 0.5778 0.1547 0.6580; 0.1930 0.7642 0.6576; 0.6746 0.7171 0.6463; 0.8033 0.4028 0.6024; 0.2788 0.4787 0.5992; 0.2254 0.0243 0.5926; 0.7254 0.9778 0.5817; 0.0992 0.7427 0.5439; 0.6066 0.6464 0.5299; 0.2195 0.2606 0.5210; 0.7179 0.2426 0.5188; 0.3318 0.9434 0.4789; 0.9062 0.5371 0.4633; 0.8180 0.9503 0.4601; 0.4138 0.4654 0.4417; 0.1455 0.2062 0.4141; 0.2586 0.7551 0.3935; 0.6448 0.1510 0.3896; 0.7578 0.7144 0.3854; 0.8893 0.3941 0.3381; 0.3529 0.4756 0.3309; 0.3029 0.0087 0.3273; 0.8085 0.9709 0.3181; 0.7389 0.6372 0.2718; 0.2269 0.7433 0.2632; 0.3036 0.2401 0.2569; 0.8236 0.2340 0.2549", "Zr": "0.4075 0.2489 0.7179; 0.4738 0.7484 0.7148; 0.9628 0.5116 0.6705; 0.9141 0.9831 0.6552; 0.4244 0.7618 0.5897; 0.4891 0.2441 0.5848; 0.9700 0.4834 0.5391; 0.0039 0.0143 0.5263; 0.5634 0.7142 0.4573; 0.4936 0.1885 0.4570; 0.0783 0.4929 0.4009; 0.9846 0.9738 0.3900; 0.5193 0.7428 0.3243; 0.5774 0.2347 0.3158; 0.0518 0.4746 0.2752; 0.0826 0.0115 0.2671"}}, "notes_on_the_results": {"doubts": ["By formal charges, the crystal's polarisation and any moved ions leave over 11 μC/cm² on each face. So its energy and stress include those of the field and the changed polarisation throughout it, and aren't its faces' own.", "Any faces with which it leaves its phase are passed over, so its faces needn't be those that it has at other thicknesses.", "No barrier towards the lower film was calculated, so this one may only rest on a shoulder on the way there."]}, "run_times": ["a crystal's r²SCAN+rVV10 relaxation in VASP, with steps from PET-MAD, 10 runs (12 to 24 atoms): 274 to 1,537 s each on 16 vCPUs (AMD EPYC, Intel Xeon).", "a search of the faces with the learned potential PET-MAD, 2 runs (48 atoms): 338 to 657 s each on 16 vCPUs (AMD EPYC).", "a film's r²SCAN+rVV10 relaxation in VASP, with steps from PET-MAD, 6 runs (48 atoms): 607 to 2,291 s each on 16 vCPUs (AMD EPYC, Intel Xeon).", "relaxations with the learned potential PET-MAD (48 atoms): 53 s on 8 vCPUs (Intel Xeon).", "a film's single points in VASP, in r²SCAN+rVV10, r²SCAN, PBEsol and the LDA, with Bader's charges by critic2 (48 atoms): 622 s on 16 vCPUs (Intel Xeon).", "a film's one-shot HSE06 single point in VASP, after one in r²SCAN+rVV10 (48 atoms): 748 s on 16 vCPUs (AMD EPYC).", "a film's HSE06 single point in VASP, after one in r²SCAN+rVV10 (48 atoms): 6,086 s on 32 vCPUs (AMD EPYC).", "a crystal's single points in VASP, in r²SCAN+rVV10, r²SCAN, PBEsol and the LDA, with Bader's charges by critic2 (12 atoms): 174 s on 8 vCPUs (AMD EPYC).", "a crystal's one-shot HSE06 single point in VASP, after one in r²SCAN+rVV10, 3 runs (12 atoms): 171 to 197 s each on 8 vCPUs (AMD EPYC).", "a crystal's HSE06 single point in VASP, after one in r²SCAN+rVV10, 3 runs (12 atoms): 850 to 1,197 s each on 32 vCPUs (AMD EPYC).", "a crystal's single points in VASP, in r²SCAN+rVV10, r²SCAN, PBEsol and the LDA, with Bader's charges by critic2, 2 runs (12 atoms): 179 to 240 s each on 16 vCPUs (AMD EPYC).", "a crystal's r²SCAN+rVV10 relaxation in VASP, with steps from PET-MAD, 2 runs (12 atoms): 330 to 446 s each on 8 vCPUs (Intel Xeon)."]}